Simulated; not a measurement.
{"formula": "Rb2Al2Si3O10", "space_group": "Fdd2", "property": "large polarons", "method": {"name": "r²SCAN, by Fröhlich's model and Feynman's solution of it, from the band masses, the Born charges and the vibrations at Γ", "program": "dft", "known_error": "In our tests on six simple semiconductors and halides, the electrons' coupling lay within 20% of the value that follows from measurements in five (listed by Devreese, arXiv:cond-mat/0004497) and was half of it in CuCl (whose measured phonon we took from memory), and holes, edges of d or f bands and compounds of Pb, Bi or Po weren't tested."}, "notes": ["Masses are in electron masses, at the polar phonons' energy from each band edge, and α is the Fröhlich coupling. The model leaves out short-range forces, which can trap a carrier whatever its α.", "Here k is in the reciprocal vectors of the cell that is given.", "The remaining notes are on the crystal's structure and ground state.", "The gap in r²SCAN is typically 20 to 30% too narrow, by our tests."], "structure": {"cell": {"a": 17.266, "b": 18.605, "c": 6.522}, "sites": [["Rb", "16b", 0.0464, 0.187, 0], ["Al", "16b", 0.04, 0.0933, 0.4887], ["Si", "8a", 0, 0, 0.8714], ["Si", "16b", 0.1022, 0.4668, 0.7471], ["O", "16b", 0.0452, 0.0595, 0.7384], ["O", "16b", 0.0548, 0.4175, 0.9058], ["O", "16b", 0.0599, 0.1861, 0.4813], ["O", "16b", 0.0633, 0.459, 0.5171], ["O", "16b", 0.1033, 0.0501, 0.317]], "relaxed_in": "r²SCAN", "starting_structure": "a calculated one from the Materials Project"}, "values": {"electron_frohlich_coupling": 5.17, "electron_polaron_binding_meV": 177, "electron_polaron_mass_m_e": 2.0, "hole_frohlich_coupling": 13.9, "hole_polaron_binding_meV": null, "hole_polaron_mass_m_e": null, "mean_longitudinal_polar_phonon_meV": 32}, "ground_state": {"method": "r²SCAN", "program": "dft", "energy_above_hull_meV_per_atom": 14, "magnetic_order": "none"}, "notes_on_the_results": {"notes": ["ε∞ is 2.31 and ε₀ is 7.95, and 1/ε∞ − 1/ε₀, as a mean over directions, is 0.305. The longitudinal polar modes that screen most lie between 6 and 139 meV. One mean stands for them only roughly.", "Electrons, at Γ: the conductivity mass is 0.48, and α uses ⟨√m⟩² = 0.48. Summed over the polar modes, α is 5.17, and with a mean phonon of 32 meV the length √(ħ/2mω) is 15.9 Å. The polaron is bound by 177 meV, and its mass is 2.0.", "Holes, at Γ: the conductivity mass is 3.0, and α uses ⟨√m⟩² = 3.4. Summed over the polar modes, α is 13.85, and with a mean phonon of 31 meV the length √(ħ/2mω) is 6.0 Å. The polaron is bound by 730 meV, and its mass is 2700. With the band's anisotropy, the coupling is taken to add to the polaron's mass as α = 15.42 would in a round band. By direction and band, the masses run from about 1.6 to 5.6 or more, so one mass stands for them only roughly. The polaron's binding and mass count as no value, since so strongly coupled a carrier may well trap itself and hop, which a large polaron's model doesn't describe. Another valley at a point near k = (0, 0.07, 0.54), 0.12 eV further from the gap, is left out."]}, "run_times": {"this_property": ["r²SCAN DFPT Γ-point phonons, permittivity and Born charges with their ground state (34 atoms, 24 k-points, further k-points of its own for the field's response): 1.8 min on 16 vCPUs (Intel Xeon).", "r²SCAN single point with band energies, 4 runs (34 atoms, 24 k-points): from 12 s (bands at 23 k-points) to 25 s (bands at 30 k-points) on 16 vCPUs, summing to 73 s.", "Together these used 48 vCPU-minutes."]}}